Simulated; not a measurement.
{"formula": "CeRu4Sb12", "space_group": "Im-3", "property": "the elastic constants, and the bulk, shear and Young's moduli", "method": {"name": "small strains, starting from the crystal as relaxed in rVV10", "program": "VASP 6.6.1", "run_in": "rVV10", "as_run": ["VASP strained the relaxed crystal, in rVV10."], "in_general": "The cell is strained slightly along each independent direction, its atoms are relaxed, and the elastic constants are read from the stresses, in the ground state's own method and magnetic order. The moduli are Hill's means for a dense polycrystal at 0 K. They say how a perfect crystal gives at first, and nothing of when it yields or breaks. Our DFT code, VASP or ABINIT gives the forces and stresses, and our own scripts fit the constants to them. Outside our DFT code they also relax the atoms, and they correct VASP's stress for its cutoff."}, "notes": ["VASP strained the relaxed crystal, in rVV10."], "structure": {"cell": {"a": 9.483}, "sites": [["Ce", "2a", 0, 0, 0], ["Ru", "8c", 0.25, 0.25, 0.25], ["Sb", "24g", 0, 0.157, 0.3382]], "relaxed_in": "rVV10", "starting_structure": "a calculated one from the Materials Project"}, "values": {"bulk_modulus_in_GPa": 87, "shear_modulus_in_GPa": 52, "Young's_modulus_in_GPa": 129}, "notes_on_the_results": {"notes": ["Elastic constants in GPa (atoms relaxed under strains of about 1%): C₁₁ = 180, C₁₂ = 40.9, C₄₄ = 42.3.", "A polycrystal, by Hill's mean: bulk modulus 87.3 GPa, shear modulus 51.7 GPa, Young's modulus 129 GPa, Poisson's ratio 0.25."]}, "run_times": {"this_calculation": ["The learned potential PET-OMat, finite-difference Hessian to precondition DFT's relaxation, 2 runs (17 atoms): 8 s each on 4 vCPUs (Intel Xeon).", "VASP, rVV10 relaxation in a fixed cell for the elastic constants, 2 runs (17 atoms, 7×7×7 k-mesh): 83 min (5 steps) and 94 min (3 steps) on 32 vCPUs.", "Together these used 95 vCPU-hours."]}}